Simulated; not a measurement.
{"formula": "ZrNb5Mo6", "space_group": "Immm", "property": "orbital make-up of the electronic states", "method": {"name": "r²SCAN, with Löwdin's projections of the states", "program": "our DFT code", "known_error": "In our tests on 61 crystals, our DFT code and VASP agreed within 0.05 eV on a centre and 1 point on a share nine times in ten, but another choice of orbitals often changes a share by 10 to 60% of itself, and typically moves a centre by 0.1 eV, or by 0.3 for an early metal's d and 0.7 for a metal's p."}, "notes": ["Our DFT code projects the states on free atoms' orbitals, made orthogonal by Löwdin's method, and our own script averages over energy, so counts and shares are approximate.", "A shell's centre is the mean energy of the middle 80% of its filled states, over all its element's atoms, and its marks are the means around their 10% and 90% points. Its count includes its share of the bonds, so a formally empty shell has one too.", "Energies are from the Fermi level, and states are counted down to −17 eV. A shell may have gaps between its marks, so its centre is a mean and needn't be a level. Weight in a distant band can pull a mark far out, and the centre too.", "Densities of states are of both spins, and are converged to about 5%, except beside narrow peaks and in dips. Those at the Fermi level are averaged over about 0.1 eV, so beside a steep edge they take in its tail.", "The rest of the states lies in shells that aren't named, such as most elements' outer s, or in no orbital, as between the atoms. Most metals' empty p shells aren't projected on, so their neighbours' counts and shares take in part of that weight."], "values": {"filled_shells": {"Zr 4d": {"electrons_per_atom": 3.1, "centre_eV": -1.81, "lower_mark_eV": -3.6, "upper_mark_eV": -0.3}, "Nb 4d": {"electrons_per_atom": 4.1, "centre_eV": -2.03, "lower_mark_eV": -3.7, "upper_mark_eV": -0.5}, "Mo 4d": {"electrons_per_atom": 5.3, "centre_eV": -1.88, "lower_mark_eV": -3.6, "upper_mark_eV": -0.4}}, "states_at_the_fermi_level_per_eV_per_atom": 0.67, "mean_states_per_eV_per_atom_in_ranges_from_the_fermi_level": {"−1.5 to 0 eV": 1.29, "−0.3 to 0 eV": 0.96, "0 to 0.3 eV": 0.59, "0 to 1.5 eV": 0.48}, "shares_at_the_fermi_level_percent": {"Mo 4d": 49, "Nb 4d": 26, "Zr 4d": 7, "the rest": 18}, "states_at_the_fermi_level_per_eV_per_atom_of_its_element": {"Zr 4d": 0.56, "Nb 4d": 0.41, "Mo 4d": 0.66}}, "structure": {"cell": {"a": 4.578, "b": 6.475, "c": 13.721}, "sites": [["Zr", "2a", 0, 0, 0], ["Nb", "2d", 0.5, 0, 0.5], ["Nb", "4i", 0, 0, 0.3332], ["Nb", "4j", 0.5, 0, 0.1674], ["Mo", "4h", 0, 0.2443, 0.5], ["Mo", "8l", 0, 0.2529, 0.169]], "relaxed_in": "r²SCAN", "starting_structure": "a calculated one from the Alexandria database"}, "ground_state": {"method": "r²SCAN", "program": "our DFT code", "energy_above_hull_meV_per_atom": 43, "magnetic_order": "none"}, "notes_on_the_results": {"notes": ["Within 1.5 eV of the Fermi level the density of states, per eV and atom and averaged over about 0.1 eV, is highest (1.79) at −0.65 eV. It stays above half of that from −2.28 to −0.12 eV, which reaches beyond those 1.5 eV. Within 1.5 eV of the Fermi level it is lowest (0.27) at +1.05 eV."]}, "run_times": {"this_property": ["Our DFT code, r²SCAN single point with density of states (12 atoms, 8×8×8 k-mesh, 15×15×15 k-mesh for the density of states): 55 s on 16 vCPUs (AMD EPYC)."]}}